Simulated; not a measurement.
{"title": "On GaF₃(01-12) at its fivefold site, one Ga atom takes 1 CO", "sort": "ligand addition", "process": "A model of a step in thermal atomic layer etching. Materials and reagents are varied systematically, so this pair needn't be a known or workable etch.", "surface": "GaF₃(01-12) at its fivefold site. The reacting atom is one of the top Ga atoms, chosen for its low coordination. It starts with 5 F as neighbours, of which no F is terminal.", "notation": "Each energy is that of its equation's right side less the left, so it's negative where energy is released. What isn't in square brackets is a gas.", "series": [{"series": "On fluorides and fluorinated surfaces, a metal atom takes 1 CO", "what_changes": "the surface", "here": "GaF₃(01-12) at its fivefold site"}, {"series": "On surfaces of GaF₃, a metal atom takes 1 CO", "what_changes": "the face or the site", "here": "GaF₃(01-12) at its fivefold site"}, {"series": "On the fivefold site of the (01-12) face of a trifluoride of corner-sharing octahedra, a metal atom takes 1 CO", "what_changes": "the compound", "here": "GaF₃"}, {"series": "On GaF₃(01-12) at its fivefold site, one Ga atom takes 1 of a neutral base", "what_changes": "the ligand", "here": "CO"}, {"series": "On GaF₃(01-12) at its fivefold site, one Ga atom takes one CO after another", "what_changes": "their number", "here": 1}], "method": {"slab": "The slab was cut from the crystal, at r²SCAN+rVV10's lattice, as a stoichiometric and nonpolar one whose ending the learned potential PET-MAD chose. Both its sides were relaxed in r²SCAN+rVV10 before its lowest atoms were held. For this record DFT relaxed all but the 56 held atoms of the slab's 192 (Ga₄₈F₁₄₄), in a periodic cell of 14.21 by 14.21 Å at 86° (2.01 nm²) that is 30 Å high.", "dft": "Plane-wave PAW DFT in our DFT code, with a cutoff of 570 eV (around which the plane waves fade out), the Γ point alone, Gaussian smearing of 0.02 eV and a dipole correction. Each gas is one molecule in a box, at the same cutoff. Structures were converged on r²SCAN+rVV10's own forces, to 0.03 eV/Å unless a doubt says otherwise, by our optimiser, in which a learned potential only chooses the next point. Each energy is then a single point with a search for lower electronic states, magnetic ones included. The values in HSE06-D3(BJ), rev-vdW-DF2, RPBE and ωB97M-V are such single points on r²SCAN+rVV10's structures, and not those methods' own minima or saddles. RPBE has no dispersion term, so can put a state that dispersion binds, as it does a large adsorbed molecule, far too high.", "search": "Each changed surface was searched with the potential PET-MAD-S 1.6, learned from r²SCAN without spin, with D3(BJ) added, in 144 to 480 relaxations from random starts, short hot dynamics, ligands placed anew and hops of anions. Only forms in which every ligand is whole and bonded to the reacting atom, and no other metal atom has moved by over 1.6 Å, were counted. Those counts include a deeper search, from new starts and with more moves of anions, for the surface without its Ga atom and 3 F. The vacancy was also searched without the limit on moves. More starts were then made from these states' forms and their relatives' (with other ligands, or more or fewer, on this slab or a like one), and most were first relaxed and ranked with a second learned potential. Such a start led DFT to the given form of [the surface without its Ga atom and 3 F, with its other metal atoms free to change sites]. This record's counts and times leave out that ranking, and the starts that weren't kept. Molecules' shapes and spins were searched with the learned potential OrbMol-v2. DFT relaxed the lowest one or few of each, and its own lowest is given. A lower form may exist.", "crystal": "The bulk crystal is GaF₃ in the space group R-3c, relaxed in r²SCAN+rVV10, with a 5×5×5 mesh of k-points."}, "known_errors": ["This sort of step hasn't been checked against measurements on surfaces.", "A search with twice the effort and another seed led DFT to a form of one of the changed surfaces over 0.1 eV lower in 11 of 46 repeated cases (by up to 1.33 eV). Those repeats were made without any deeper search. On halides, slabs with 1.5 to 2.1 times the atoms changed 12 cases' energies by 0.076 eV on average (2.1% of their mean size), and by at most 0.22. VASP, on the same structures and where it found the same total moments, changed 26 cases' energies by 0.035 eV on average (1.3% of their mean size), and by at most 0.18. A finer k-mesh changed 24 cases' energies by 0.007 eV on average (0.2% of their mean size), and by at most 0.08.", "With two or more ligands on the atom, one search alone can miss a far lower form. ", "Molecules and crystals passed our check of the changes between like cases, against measured or tabulated enthalpies, which include the vibrations that these energies lack. r²SCAN+rVV10's mean errors, with their shares of the enthalpies' mean size, were 0.17 eV (5%) for 19 sublimations of halides, 0.10 eV (9%) for 13 gaseous dimers and adducts, 0.31 eV (33%) for 9 gas reactions that each exchange two to four F for Cl (half of it from InF₃ alone) and 0.33 eV (35%) for 4 reactions that form gaseous acetylacetonates. In the first two groups its values mostly lie above the enthalpies. On r²SCAN+rVV10's structures the four shares were 4, 8, 50 and 52% in HSE06-D3(BJ); 11, 10, 39 and 46% in rev-vdW-DF2; 43, 42, 41 and 53% in RPBE; 4, 5, 35 and 24% in ωB97M-V.", "Energies are electronic ones, extrapolated to no smearing, with no zero-point, thermal or entropy terms and no spin–orbit coupling. They hold for this slab and coverage, and the slab's size wasn't varied for this case.", "These are differences between minima. No barrier was calculated, nor any decomposition of the ligands, and each gas is the one written molecule, though some would condense or form larger ones."], "values": [{"quantity": "energy to take up the last ligand", "definition": "[the starting surface] + CO → [the surface with 1 CO on its Ga atom]", "eV": {"r²SCAN+rVV10": -1.0, "HSE06-D3(BJ)": -0.84, "rev-vdW-DF2": -0.82, "RPBE": -0.33, "ωB97M-V": -0.87}, "agreement": "The 4 methods with dispersion agree on the sign, and span 0.18 eV, or 18% of r²SCAN+rVV10's value. RPBE, without dispersion, has the same sign as r²SCAN+rVV10."}, {"quantity": "energy for the atom to leave with its ligands", "definition": "[the surface with 1 CO on its Ga atom] → [the surface without its Ga atom and 3 F] + GaF₃(CO)", "eV": {"r²SCAN+rVV10": 5.14, "HSE06-D3(BJ)": 4.53, "rev-vdW-DF2": 4.07, "RPBE": 2.28, "ωB97M-V": 4.9}, "agreement": "The 4 methods with dispersion agree on the sign, and span 1.07 eV, or 21% of r²SCAN+rVV10's value. RPBE, without dispersion, has the same sign as r²SCAN+rVV10."}, {"quantity": "energy for the atom to leave as its plain halide", "definition": "[the starting surface] → [the surface without its Ga atom and 3 F] + GaF₃", "eV": {"r²SCAN+rVV10": 4.76, "HSE06-D3(BJ)": 4.23, "rev-vdW-DF2": 3.73, "RPBE": 2.28, "ωB97M-V": 4.55}, "agreement": "The 4 methods with dispersion agree on the sign, and span 1.03 eV, or 22% of r²SCAN+rVV10's value. RPBE, without dispersion, has the same sign as r²SCAN+rVV10."}, {"quantity": "energy of the whole removal from this site", "definition": "[the starting surface] + CO → [the surface without its Ga atom and 3 F] + GaF₃(CO)", "eV": {"r²SCAN+rVV10": 4.14, "HSE06-D3(BJ)": 3.68, "rev-vdW-DF2": 3.24, "RPBE": 1.94, "ωB97M-V": 4.04}, "agreement": "The 4 methods with dispersion agree on the sign, and span 0.90 eV, or 22% of r²SCAN+rVV10's value. RPBE, without dispersion, has the same sign as r²SCAN+rVV10."}, {"quantity": "energy of the vacancy's healing", "definition": "[the surface without its Ga atom and 3 F] → [the surface without its Ga atom and 3 F, with its other metal atoms free to change sites]", "eV": {"r²SCAN+rVV10": -1.06, "HSE06-D3(BJ)": -1.05, "rev-vdW-DF2": -1.06, "RPBE": -1.36, "ωB97M-V": -1.1}, "agreement": "The 4 methods with dispersion agree on the sign, and span 0.05 eV, or 5% of r²SCAN+rVV10's value. RPBE, without dispersion, has the same sign as r²SCAN+rVV10."}, {"quantity": "energy of the whole removal from the bulk crystal", "definition": "[one Ga atom's share of the bulk crystal] + CO → GaF₃(CO)", "eV": {"r²SCAN+rVV10": 2.31, "HSE06-D3(BJ)": 1.98, "rev-vdW-DF2": 1.72, "RPBE": 0.8, "ωB97M-V": 2.24}, "agreement": "The 4 methods with dispersion agree on the sign, and span 0.59 eV, or 26% of r²SCAN+rVV10's value. RPBE, without dispersion, has the same sign as r²SCAN+rVV10."}], "notes": ["The energies of leaving and removal are to the vacancy at the atom's own site. Adding the energy of healing gives them once its neighbours have moved."], "states": {"about": "All of these are r²SCAN+rVV10's, unless a key names another method. An atom's number is its place in the cell, and a bonded neighbour is any atom within about 1.3 times the sum of the covalent radii. A slab's gap and edges are those of the whole thin slab at its k-points, surface states and underside included, so they aren't the material's own. Where a molecule has no bound empty level, its LUMO is a state of its box. The dipole is the whole cell's, and is positive where its positive end is on top. Numbers differ from state to state. Positions are those of the reacting atom, its ligands and their bonded neighbours, or of the atoms around a vacancy, with the vacuum along +z.", "each": [{"state": "the starting surface", "formula": "Ga₄₈F₁₄₄", "bonded_neighbours_Å": {"Ga44": "F173 1.83, F96 1.84, F172 1.84, F171 1.85, F175 1.85"}, "bonds_that_tie_it_to_the_surface_Å": {"Ga44": [1.83, 1.84, 1.84, 1.85, 1.85]}, "bader_charges_e": {"Ga44": 2.23}, "gap_eV": {"r²SCAN+rVV10": 4.49, "HSE06-D3(BJ)": 6.03}, "band_edges_from_the_vacuum_eV": {"r²SCAN+rVV10": {"highest_filled": -10.25, "lowest_empty": -5.76}, "HSE06-D3(BJ)": {"highest_filled": -11.43, "lowest_empty": -5.4}}, "dipole_e_Å": 0.0, "positions_Å": "Ga44 1.17 7.77 14.68; F96 -0.48 7.32 15.37; F171 2.97 8.10 14.45; F172 1.01 9.45 15.44; F173 0.60 8.18 12.99; F175 1.55 5.98 14.48"}, {"state": "the surface with 1 CO on its Ga atom", "formula": "Ga₄₈COF₁₄₄", "bonded_neighbours_Å": {"Ga44": "F96 1.87, F171 1.87, F172 1.88, F175 1.88, F173 1.89, C193 2.19"}, "bonds_that_tie_it_to_the_surface_Å": {"Ga44": [1.87, 1.87, 1.88, 1.88, 1.89]}, "ligands'_bonds_to_metal_atoms_Å": ["CO: C193–Ga44 2.19"], "rise_from_its_starting_place_Å": 0.15, "bader_charges_e": {"Ga44": 2.19, "C193": 1.22, "sum over the ligands": 0.12}, "gap_eV": {"r²SCAN+rVV10": 4.49, "HSE06-D3(BJ)": 6.04}, "band_edges_from_the_vacuum_eV": {"r²SCAN+rVV10": {"highest_filled": -9.93, "lowest_empty": -5.43}, "HSE06-D3(BJ)": {"highest_filled": -11.11, "lowest_empty": -5.07}}, "dipole_e_Å": 0.36, "positions_Å": "Ga44 1.25 7.71 14.83; F96 -0.51 7.30 15.34; F171 3.01 8.12 14.35; F172 0.99 9.49 15.39; F173 0.67 8.12 13.08; F175 1.57 5.92 14.36; C193 1.77 7.31 16.93; O194 1.91 7.19 18.03"}, {"state": "CO", "formula": "CO", "bader_charges_e": {"C1": 1.21}}, {"state": "the surface without its Ga atom and 3 F", "formula": "Ga₄₇F₁₄₁", "other_starts_relaxed_by_dft_lie_higher_by_eV": [0.08, 0.1, 0.12, 0.19], "bonded_neighbours_Å": {"F170": "Ga40 1.77", "F172": "Ga44 1.72", "F95": "Ga15 1.73", "Ga47": "F180 1.72, F158 1.84, F173 1.89, F166 1.92, F76 1.93", "Ga44": "F172 1.72, F168 1.85, F169 1.89, F98 1.91, F171 1.92", "Ga45": "F179 1.72, F140 1.83, F127 1.86, F148 1.94, F167 1.97", "Ga31": "F174 1.86, F138 1.87, F141 1.90, F139 1.91, F137 1.92, F140 1.94"}, "gap_eV": {"r²SCAN+rVV10": 4.33, "HSE06-D3(BJ)": 5.87}, "dipole_e_Å": 0.64, "positions_Å": "Ga31 8.52 7.81 14.83; Ga44 1.09 4.17 14.93; Ga45 5.00 7.67 15.12; Ga47 1.45 11.27 14.92; F95 12.64 7.85 16.36; F170 0.66 8.26 12.97; F172 1.39 5.84 15.25"}, {"state": "GaF₃(CO)", "formula": "GaCOF₃", "bonded_neighbours_Å": {"Ga1": "F2 1.73, F3 1.73, F4 1.73, C5 2.25"}, "bader_charges_e": {"Ga1": 2.06, "F2": -0.72, "F3": -0.72, "F4": -0.72, "C5": 1.22}, "homo_lumo_gap_eV": {"r²SCAN+rVV10": 5.73, "HSE06-D3(BJ)": 7.49}, "positions_Å": "Ga1 8.24 8.02 9.11; F2 6.57 7.79 9.51; F3 9.43 7.00 9.86; F4 8.75 9.56 8.50; C5 8.20 6.96 7.13; O6 8.17 6.43 6.15"}, {"state": "GaF₃", "formula": "GaF₃", "bonded_neighbours_Å": {"Ga1": "F4 1.72, F2 1.72, F3 1.72"}, "bader_charges_e": {"Ga1": 2.07, "F4": -0.69}}, {"state": "the surface without its Ga atom and 3 F, with its other metal atoms free to change sites", "formula": "Ga₄₇F₁₄₁", "other_starts_relaxed_by_dft_lie_higher_by_eV": [0.74, 0.94, 0.95, 1.15, 1.26], "bonded_neighbours_Å": {"F172": "Ga45 1.95, Ga44 1.96", "Ga45": "F95 1.85, F170 1.86, F169 1.90, F172 1.95, F97 1.98, F96 1.99", "F169": "Ga45 1.90, Ga47 1.97", "F170": "Ga45 1.86, Ga40 1.89", "F95": "Ga45 1.85, Ga15 1.92", "Ga15": "F174 1.71, F179 1.89, F99 1.90, F177 1.91, F95 1.92", "Ga31": "F139 1.72, F138 1.84, F137 1.90, F166 1.91, F127 2.01", "Ga16": "F102 1.85, F101 1.87, F100 1.89, F177 1.90, F99 1.91, F98 1.93"}, "gap_eV": {"r²SCAN+rVV10": 4.44, "HSE06-D3(BJ)": 5.98}, "dipole_e_Å": 0.3}]}, "run_times": ["r²SCAN+rVV10 relaxation in our DFT code, with the learned potential PET-MAD choosing the steps, 13 runs (188 to 194 atoms): 59 to 362 s each on 16 vCPUs (AMD EPYC, AMD EPYC 9755, Intel Xeon).", "r²SCAN+rVV10 single point in our DFT code, with a search for lower electronic states, 13 runs (188 to 194 atoms): 98 to 259 s each on 16 vCPUs (AMD EPYC, AMD EPYC 9755).", "search for low forms with the learned potential PET-MAD and D3(BJ), 5 runs (188 to 194 atoms): 1,861 to 4,671 s each on 16 vCPUs (AMD EPYC, Intel Xeon).", "search for low forms with the learned potential PET-MAD and D3(BJ) (192 atoms): 2,441 s on 32 vCPUs (Intel Xeon).", "rev-vdW-DF2 single point in our DFT code, with a search for lower electronic states, 4 runs (188 to 194 atoms): 71 to 220 s each on 16 vCPUs (AMD EPYC, AMD EPYC 9755, Intel Xeon).", "RPBE single point in our DFT code, with a search for lower electronic states, 4 runs (188 to 194 atoms): 50 to 176 s each on 16 vCPUs (AMD EPYC, AMD EPYC 9755).", "HSE06-D3(BJ) single point in our DFT code, with a search for lower electronic states, 2 runs (188 to 192 atoms): 20 to 21 s each on one H200.", "ωB97M-V single point in our DFT code, with a search for lower electronic states (192 atoms): 58 s on one H200.", "HSE06-D3(BJ) single point in our DFT code, with a search for lower electronic states (194 atoms): 1,034 s on 16 vCPUs (Intel Xeon).", "a run of our DFT code that needed more memory (194 atoms): 1,373 s on 16 vCPUs (Intel Xeon).", "ωB97M-V single point in our DFT code, with a search for lower electronic states (194 atoms): 1,348 s on 32 vCPUs (AMD EPYC).", "search for a molecule's low forms with the learned potential OrbMol-v2, 3 runs (3 to 6 atoms): 7 to 16 s each on 8 vCPUs (AMD EPYC, Intel Xeon).", "r²SCAN+rVV10 relaxation of a molecule in our DFT code, with the learned potential OrbMol-v2 choosing the steps, 3 runs (2 to 6 atoms): 11 to 84 s each on 16 vCPUs (AMD EPYC, Intel Xeon).", "r²SCAN+rVV10 single point of a molecule in our DFT code, with a search for lower electronic states, 3 runs (2 to 6 atoms): 29 to 188 s each on 8 vCPUs (AMD EPYC, Intel Xeon).", "rev-vdW-DF2 single point of a molecule in our DFT code, with a search for lower electronic states, 3 runs (2 to 6 atoms): 18 to 65 s each on 8 vCPUs (AMD EPYC, Intel Xeon).", "RPBE single point of a molecule in our DFT code, with a search for lower electronic states, 3 runs (2 to 6 atoms): 10 to 40 s each on 8 vCPUs (AMD EPYC, Intel Xeon).", "HSE06-D3(BJ) single point of a molecule in our DFT code, with a search for lower electronic states, 2 runs (2 to 4 atoms): 18 to 23 s each on 8 vCPUs (AMD EPYC).", "ωB97M-V single point of a molecule in our DFT code, with a search for lower electronic states, 2 runs (2 to 4 atoms): 61 to 92 s each on 8 vCPUs (AMD EPYC).", "ωB97M-V single point in our DFT code, with a search for lower electronic states, 2 runs (188 atoms): 59 to 64 s each on one H100.", "HSE06-D3(BJ) single point of a molecule in our DFT code, with a search for lower electronic states (6 atoms): 27 s on 16 vCPUs (Intel Xeon).", "ωB97M-V single point of a molecule in our DFT code, with a search for lower electronic states (6 atoms): 91 s on 16 vCPUs (Intel Xeon).", "HSE06-D3(BJ) single point in our DFT code, with a search for lower electronic states (188 atoms): 21 s on one H100.", "r²SCAN+rVV10 single point of the bulk crystal in our DFT code, with a search for lower electronic states (8 atoms): 5 s on 16 vCPUs (AMD EPYC).", "rev-vdW-DF2 single point of the bulk crystal in our DFT code, with a search for lower electronic states (8 atoms): 5 s on 16 vCPUs (AMD EPYC).", "RPBE single point of the bulk crystal in our DFT code, with a search for lower electronic states (8 atoms): 4 s on 16 vCPUs (AMD EPYC).", "HSE06-D3(BJ) single point of the bulk crystal in our DFT code, with a search for lower electronic states (8 atoms): 56 s on 16 vCPUs (AMD EPYC).", "ωB97M-V single point of the bulk crystal in our DFT code, with a search for lower electronic states (8 atoms): 18 s on one H200."]}